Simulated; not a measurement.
{"formula": "Cu2OF2", "space_group": "Fddd", "property": "band gap and magnetic moments under pressure", "method": {"name": "r²SCAN, from cells of slightly less and more volume with the shape and atoms relaxed, at 0 K", "program": "dft", "known_error": "In our tests of r²SCAN on nine mostly stiff crystals without moments, the gap's dE/d ln V was on average 1.0 eV from the measured one and its dE/dP 7 meV per GPa, though a soft crystal's error per GPa can be many times that, and those tests say nothing of a magnet's slopes."}, "notes": ["The remaining notes are on the crystal's structure and ground state.", "r²SCAN can choose the wrong magnetic order, or give one to a crystal that really has none."], "caution": "Some of these results are doubtful; see the notes after them.", "structure": {"origin_choice": 2, "cell": {"a": 6.073, "b": 9.506, "c": 10.117}, "sites": [["Cu", "16c", 0, 0, 0], ["O", "8a", 0.125, 0.125, 0.125], ["F", "16g", 0.125, 0.125, 0.3802]], "relaxed_in": "r²SCAN", "starting_structure": "a calculated one from the Materials Project"}, "values": {"gap_slope_with_pressure_meV_per_GPa": -20.1, "gap_slope_with_log_volume_eV": 0.45, "least_direct_gap_slope_with_log_volume_eV": 0.32, "log_moment_slope_with_log_volume": 0.14, "hydrostatic_bulk_modulus_GPa": 22.1}, "ground_state": {"method": "r²SCAN", "program": "dft", "energy_above_hull_meV_per_atom": 70, "band_gap_eV": 1.44, "magnetic_order": "antiferromagnetic"}, "notes_on_the_results": {"notes": ["With 2% less and more volume (steps of 0.02 in ln V), and the shape and atoms relaxed, in the same magnetic order, the pressure changes by +0.48 and −0.41 GPa, which is a bulk modulus of 22.1 GPa. Each 1% of volume changes a by 1.19%, b by −0.34% and c by 0.15%.", "The r²SCAN gap changes by −10 meV when squeezed and by +8 meV when stretched, so dE/d ln V is 0.45 eV and dE/dP is −20.1 meV per GPa.", "The least direct gap changes by −7 meV when squeezed and by +5 meV when stretched, so its dE/d ln V is 0.32 eV and its dE/dP is −14.4 meV per GPa.", "The integral of the spin density's size, which is 0.36 μB per atom, changes by −0.29% when squeezed and by +0.28% when stretched, so d ln m/d ln V is 0.14.", "A slope of under 1 eV in the volume is within the method's error, so even its sign is unsure.", "The remaining notes are on the crystal's structure and ground state.", "The crystal lies 70 meV per atom above another structure of this formula, one from our own calculations in space group C2/c.", "Without a U, the gap in r²SCAN of a compound with moments on an open d shell can be several times too narrow."]}, "run_times": {"this_property": ["r²SCAN relaxation in a fixed cell, 6 runs (20 atoms, 128 k-points, spin-polarised): from 17 s to 40 s (both of those: 2 steps) on 16 vCPUs, summing to 3.0 min.", "r²SCAN single point with band energies, 3 runs (20 atoms, 128 k-points, bands at 53 k-points, spin-polarised): 25 to 41 s each on 16 vCPUs, summing to 95 s.", "Together these used 73 vCPU-minutes."]}}